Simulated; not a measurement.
{"formula": "MgCd2Se2S", "space_group": "Cmc2_1", "property": "surface energy and band edges", "of": {"face": "(1 1 0)", "terminations": ["CdSe, with CdSe at 0.16 Å beneath it as cut", "MgCdSeS, with MgCdSeS at 2.02 Å beneath it as cut"]}, "method": {"name": "r²SCAN+rVV10 on a slab, with HSE06 for the band edges that are marked so", "program": "dft", "known_error": "In our tests on ten faces, ionisation energies were on average 0.4 eV off in HSE06 and 0.8 in r²SCAN, and up to 1.1 and 1.7 too low (MgO), and seven faces' affinities 0.3 and 0.4 eV off on average, and up to 0.9 and 1.2; the surface energy is untested."}, "notes": ["The cut breaks 4.0 Cd–Se (2.64 Å), 2.0 Cd–S (2.54 Å) and 2.0 Mg–Se (2.56 Å) bonds per nm², for the two new faces together.", "The slab's two sides differ, so its energy and stress are their means, and any pair of numbers is in the order of the terminations.", "The slab is bare and stoichiometric. A learned potential (PET-OMat) chose its cut and starting positions, from which r²SCAN+rVV10 relaxed it, with its middle held. A reconstruction may have been missed.", "The remaining notes are on the crystal's structure and ground state.", "The gap in r²SCAN+rVV10 is typically 20 to 30% too narrow, by our tests."], "structure": {"cell": {"a": 12.679, "b": 7.286, "c": 6.844}, "sites": [["Mg", "4a", 0, 0.153, 0], ["Cd", "8b", 0.1608, 0.3266, 0.4818], ["Se", "8b", 0.1607, 0.327, 0.869], ["S", "4a", 0, 0.1538, 0.3571]], "relaxed_in": "r²SCAN+rVV10", "starting_structure": "a calculated one from the Alexandria database", "slab": {"atoms": 36, "thickness_A": 19.0, "surface_cell": {"a": 6.84, "b": 7.31, "gamma": 90.0}}}, "values": {"mean_surface_energy_J_per_m2": 0.51, "ionisation_energy_eV": [6.36, 6.32], "electron_affinity_eV": [4.4, 4.36], "ionisation_energy_hse06_eV": [6.67, 6.63], "electron_affinity_hse06_eV": [4.2, 4.17], "mean_tensile_surface_stress_averaged_over_directions_N_per_m": 0.3, "outer_atoms_move_out_from_slab_middle_A": [{"Cd": -0.51, "Se": 0.19}, {"Mg": -0.43, "S": 0.07, "Cd": -0.47, "Se": 0.22}]}, "ground_state": {"method": "r²SCAN+rVV10", "program": "dft", "energy_above_hull_meV_per_atom": 42, "magnetic_order": "none"}, "notes_on_the_results": {"notes": ["Another cut of this face gives 0.57 J/m²."]}, "run_times": {"this_property": ["The learned potential PET-OMat, first guess at the structure, which DFT may not use (12 atoms): 9 s on 4 vCPUs (AMD EPYC).", "The learned potential PET-OMat, screening and relaxations of candidate slabs, 3 runs (at most 128 atoms): from 55 s (1 face) to 4.4 min (12 faces) on 16 vCPUs (AMD EPYC), summing to 6.7 min.", "r²SCAN+rVV10 relaxation in a fixed cell, 8 runs (cell with vacuum): from 22 s (24 atoms, 9 k-points, 4 steps) to 64 s (60 atoms, 6 k-points, 6 steps) on 16 vCPUs (AMD EPYC), summing to 4.3 min.", "r²SCAN+rVV10 single point, 9 runs: from 16 s (24 atoms, 4 k-points, cell with vacuum) to 35 s (24 atoms, 9 k-points, cell with vacuum) on 4 vCPUs (AMD EPYC), summing to 3.3 min.", "r²SCAN+rVV10 single point, 7 runs (cell with vacuum): from 13 s (36 atoms, 9 k-points) to 33 s (60 atoms, 6 k-points) on 16 vCPUs (AMD EPYC), summing to 2.5 min.", "r²SCAN+rVV10 single point with band energies, 4 runs (cell with vacuum): from 29 s (36 atoms, 9 k-points, bands at 20 k-points) to 1.9 min (60 atoms, 6 k-points, bands at 14 k-points) on 16 vCPUs (AMD EPYC), summing to 3.9 min.", "r²SCAN+rVV10 single point with band energies, 2 runs (12 atoms, bands at 1 k-point): 13 s (3×3×3 k-mesh) and 16 s (36 k-points) on 4 vCPUs (AMD EPYC).", "HSE06 single point with band energies (12 atoms, 36 k-points, bands at 1 k-point): 30 s on 16 vCPUs (AMD EPYC).", "HSE06 single point, 4 runs (cell with vacuum): from 32 s to 51 s (both of those: 24 atoms, 4 k-points) on 16 vCPUs (AMD EPYC), summing to 2.8 min.", "Together these used 5.8 vCPU-hours.", "These runs were for 4 cuts of its faces together."]}}